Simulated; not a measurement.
{"molecule": "Al(OH)(Me-amd)2", "what": "The cross section and rate for the ionisation of bis(N,N'-dimethylacetamidinato)(hydroxo)aluminium by electrons, with its polarisability, in the gas", "formula": "C8H19AlN4O", "ligands": {"OH": "hydroxo", "Me-amd": "N,N'-dimethylacetamidinato"}, "about": "Each species is calculated as one molecule in vacuum, in its lowest form found. Molecules are chosen to fill series, and some have never been made.", "series": ["The ions of M(OH)(Me-amd)2, in the gas", "The ions of Al(OH)X2, in the gas"], "method": {"structure": "The lowest form found of the neutral, a singlet, from starts that the learned potential OrbMol-v2 proposed. It was relaxed in ωB97X-D3(BJ), in PySCF.", "cross_section": "The binary-encounter-Bethe (BEB) model of Kim and Rudd (Phys. Rev. A 50, 3954), a formula with no fitted constant, on the binding and kinetic energies of Hartree–Fock orbitals from PySCF 2.15.1. Those are in def2-TZVP. The level with the largest share (100%) of the orbital that ωB97X-D3(BJ)'s ion lacks is moved to ωB97M-V's vertical ionisation energy, as is any that lies above that, and the others keep Hartree–Fock's energies, which are often too deep. The rates depend strongly on those levels, so they're rougher than the peak. It's the total over all the ions that a collision gives, but leaves out excitation followed by autoionisation. Orbitals of like energies are listed together. Atoms beyond Ne have that basis uncontracted, and SBKJC core potentials, after Huo and Kim (Chem. Phys. Lett. 319, 576). Ionisation from those cores is left out.", "on_G₀W₀'s_levels": "The same sum, on ωB97X-D3(BJ)'s orbitals in that basis, with their binding energies from PySCF's G₀W₀ (density-fitted, by analytic continuation), and with no level moved. Each estimates a band of the photoelectron spectrum, without spin–orbit coupling, though beyond about 20 eV a real band often breaks up into satellites. Levels that DFT puts deeper than 40 eV only keep DFT's energies, and are marked so. A level's make-up is Löwdin's, in the free atoms' orbitals.", "dipole_and_polarisability": "ωB97M-V without its VV10 term, in PySCF, with all electrons in x2c-TZVPPall and diffuse functions. The polarisability is the electronic part alone, from the dipole in small static fields."}, "checks_against_measurements": ["On 13 measured peak cross sections of main-group molecules (etchants, CO2 and halides of Si, Ga, Ge and Sn), BEB on Hartree–Fock's levels is off by a mean of 1.54 Å² (20.6%), and it misses the limits that were set beforehand (20% in values, 50% in their differences, and 85% of those with the right sign). Its mean signed error is -9.8%, and its largest is 3.71 Å². Its differences between related molecules are 38% off, and 10 of the 11 that are clearly not zero have the right sign. On those 13, BEB on G₀W₀'s levels is off by 22.7%, and misses the limits too. On 7 more (alcohols, oxides of nitrogen and C2H2), which are too few to judge, the two are off by 12.5% and 20.6%, or 16.1% and 19.5% with a rough value for SiMe4.", "The rates, and the cross sections away from the peak, aren't checked.", "On 240 measured photoelectron bands up to 20 eV, of 50 small closed-shell molecules with no metal (matched in order), G₀W₀ is off by a mean of 0.24 eV (1.6%) and at most 1.0 eV, which passes the limit of 3% that was set beforehand. On 58 measured first bands of closed shells, many with heavy atoms, G₀W₀ is off by a mean of 0.15 eV (1.3%) and at most 0.5 eV, which passes the limit of 3% that was set beforehand. Radicals' aren't checked.", "On 16 measured polarisabilities (of hydrides, halides, three metallocenes and OsO4), ωB97M-V is off by a mean of 0.31 Å³ (3.6%), which passes the limit of 6% that was set beforehand, as do its trends. It had no case like this one, so this counts as unchecked."], "vertical_ionisation_energy_eV": {"ωB97M-V": 7.47, "PBE0-D3(BJ)": 7.15, "r²SCAN-D4": 6.9, "B2GP-PLYP-D3(BJ)": 7.54}, "Hartree–Fock_orbitals_[binding_eV,kinetic_eV,electrons]": [[8.5, 44.6, 4, "moved to the ionisation energy"], [11.0, 48.8, 2], [11.5, 51.6, 4], [11.9, 46.3, 2], [12.2, 38.6, 2], [12.8, 35.7, 4], [13.2, 43.2, 2], [14.5, 38.7, 4], [15.0, 32.1, 4], [15.3, 28.6, 8], [15.7, 27.4, 4], [16.2, 45.4, 2], [17.0, 26.7, 4], [17.8, 33.9, 6], [18.0, 35.0, 2], [19.1, 41.9, 2], [19.7, 38.7, 2], [23.7, 41.6, 4], [26.0, 37.5, 4], [27.2, 38.3, 4], [31.1, 50.1, 4], [33.4, 71.4, 2], [34.5, 48.6, 4], [306.4, 436.0, 16], [422.2, 601.8, 8], [556.8, 794.4, 2]], "BEB_cross_section_Å²": {"8 eV": 0.219, "10 eV": 1.08, "12 eV": 2.02, "15 eV": 4.48, "20 eV": 11.0, "30 eV": 21.3, "50 eV": 30.3, "70 eV": 32.6, "100 eV": 32.1, "200 eV": 25.8, "500 eV": 15.3, "1000 eV": 9.29}, "its_peak": {"eV": 78, "Å²": 32.7}, "BEB_rate_coefficient_for_Maxwellian_electrons_m³_per_s": {"kT = 2 eV": {"value": 1.3e-15, "with_the_methods'_highest_and_lowest_ionisation_energies": [1.3e-15, 1.8e-15]}, "kT = 3 eV": {"value": 7.8e-15, "with_the_methods'_highest_and_lowest_ionisation_energies": [7.6e-15, 9.5e-15]}, "kT = 5 eV": {"value": 4.3e-14, "with_the_methods'_highest_and_lowest_ionisation_energies": [4.3e-14, 4.8e-14]}, "kT = 10 eV": {"value": 2.2e-13, "with_the_methods'_highest_and_lowest_ionisation_energies": [2.2e-13, 2.3e-13]}}, "on_G₀W₀'s_levels": {"G₀W₀_levels_[binding_eV,kinetic_eV,electrons,make-up]": [[7.8, 46.6, 4, "84% N 2p"], [10.0, 55.6, 4, "63% O 2p, 22% N 2p"], [10.2, 49.0, 2, "47% N 2p"], [10.6, 48.7, 2, "46% N 2p"], [11.2, 40.9, 2, "45% N 2p, 26% C 2p"], [11.8, 36.2, 2, "35% N 2p, 31% C 2p"], [11.9, 36.9, 4, "34% C 2p, 30% N 2p"], [13.5, 39.2, 4, "50% C 2p, 26% N 2p"], [14.0, 33.5, 4, "54% C 2p, 32% H 1s"], [14.3, 29.0, 6, "57% C 2p, 33% H 1s"], [14.6, 28.1, 2, "56% C 2p, 29% H 1s"], [14.6, 31.3, 4, "50% C 2p, 29% H 1s"], [14.9, 41.4, 2, "41% O 2p, 26% C 2p"], [15.6, 27.0, 4, "56% C 2p"], [16.2, 33.4, 6, "49% C 2p, 26% N 2p"], [16.4, 36.9, 2, "42% C 2p, 30% N 2p"], [17.1, 42.8, 2, "38% C 2p"], [17.5, 38.7, 2, "32% C 2p, 23% N 2p"], [21.0, 43.2, 4, "31% C 2s, 30% H 1s"], [22.9, 38.4, 4, "39% C 2s, 25% H 1s"], [23.7, 39.4, 4, "50% C 2s, 26% H 1s"], [26.4, 50.6, 4, "43% N 2s, 24% C 2p"], [28.6, 72.1, 2, "73% O 2s"], [29.1, 49.2, 4, "40% N 2s, 32% C 2s"], [280.3, 435.5, 16, "99% C 1s", "DFT's"], [391.2, 601.3, 8, "100% N 1s", "DFT's"], [520.5, 793.9, 2, "100% O 1s", "DFT's"]], "BEB_cross_section_Å²": {"8 eV": 0.0748, "10 eV": 0.847, "12 eV": 2.32, "15 eV": 5.76, "20 eV": 13.7, "30 eV": 25.3, "50 eV": 34.9, "70 eV": 37.0, "100 eV": 36.1, "200 eV": 28.7, "500 eV": 16.9, "1000 eV": 10.2}, "its_peak": {"eV": 74, "Å²": 37.1}, "BEB_rate_coefficient_for_Maxwellian_electrons_m³_per_s": {"kT = 2 eV": 1.3e-15, "kT = 3 eV": 8.9e-15, "kT = 5 eV": 5.2e-14, "kT = 10 eV": 2.6e-13}, "agreement": "Its first level, at 7.75 eV, is 4% above ωB97M-V's vertical ionisation energy. Its peak is 13% above that on Hartree–Fock's levels, and its rate at kT = 3 eV is 15% above theirs."}, "in_ωB97M-V": {"dipole_moment_D": 3.79, "mean_polarisability_Å³": 23.2}, "atoms_in_ωB97X-D3(BJ)_Å": "Al 0.000 0.000 0.000; O 0.593 -1.567 -0.461; H 1.494 -1.781 -0.210; C -3.039 -0.923 -0.842; N -1.851 -0.112 -0.753; C -1.587 0.914 -1.533; C -2.507 1.508 -2.562; N -0.355 1.376 -1.302; C 0.200 2.538 -1.944; H -3.191 -1.349 -1.851; H -3.955 -0.369 -0.564; H -2.940 -1.769 -0.148; H -3.486 1.013 -2.573; H -2.650 2.581 -2.362; H -2.051 1.419 -3.560; H 1.210 2.713 -1.546; H -0.390 3.455 -1.756; H 0.293 2.419 -3.040; C 2.951 1.307 0.842; N 1.590 0.842 0.951; C 0.853 0.954 2.037; C 1.281 1.564 3.343; N -0.368 0.456 1.835; C -1.408 0.449 2.830; H 3.618 0.872 1.609; H 3.034 2.408 0.908; H 3.349 1.010 -0.139; H 0.664 2.450 3.557; H 1.119 0.847 4.162; H 2.337 1.863 3.333; H -1.627 1.458 3.227; H -1.174 -0.206 3.689; H -2.332 0.071 2.369", "run_times": ["ωB97X-D3(BJ) relaxations of a neutral species, with its vibrations, and its single points in four functionals and with spin–orbit coupling, and its ions at that structure, its Hartree–Fock orbitals and its dipole in small fields, in PySCF (33 atoms): 2,758 s on 16 vCPUs (AMD EPYC).", "ωB97X-D3(BJ) single points of a neutral and its cation, with the neutral's Hartree–Fock orbitals and G0W0 levels, in PySCF (33 atoms): 577 s on 16 vCPUs (AMD EPYC)."]}